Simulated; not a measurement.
{"material": "amorphous Zn₆₅In₂₂W₇Si₆ oxide", "family": "amorphous oxide semiconductors", "design": {"base": "Zn", "second": "Si", "second_percent": 6, "third": "In", "third_percent": 22, "fourth": "W", "fourth_percent": 7}, "nominal_atomic_percent": {"In": 9.52, "O": 56.71, "Si": 2.6, "W": 3.03, "Zn": 28.14}, "method": "One cell of this glass, which learned potentials quenched from the melt and DFT then relaxed. One cell's values scatter about the glass's. Springs kept the hot anions from pairing. So fast a quench leaves more disorder than a real glass has, and the composition may really crystallise or unmix. VASP then calculated the cells in r²SCAN+rVV10 at one k-point, without spin. A cell counts as relaxed if no force is over 0.15 eV/Å. A learned potential proposes how the ions follow a strain or a field, and directions in which it slides are pinned. That can leave one cell's modulus a fifth too high. The moduli are Voigt's averages, an upper bound. Neighbours are counted within 1.32 times the cation's usual distance to its three nearest anions, and their means are over the cations. The mean bond length averages each kind of bond's median. The formation energy is from the elements' crystals and molecules, whose runs had their own cutoff and k-meshes, with no correction. The electrons' responses are plain r²SCAN's. ε∞ is from our DFT code, by perturbation theory on a 3×3×3 mesh, with the cells as VASP had relaxed them. The ions' part of κ is VASP's, with Born charges from a finite field at one k-point. The spectrum is VASP's, of independent electrons on a 3×3×3 mesh, with the empty bands raised by HSE06's shift. Tauc's line is fitted where α is 30,000 to 200,000 per cm, and no gap is given where it ends well below the cells' lowest transitions. The index is at 633 nm, from our DFT code's ε∞, with that spectrum's dispersion.", "check_against_measurements": {"summary": "Against measurements on dense films and bulk glasses of oxides and oxynitrides, this method's mean error, and its root-mean-square error in a change, were: density 1% low and 5% (45 cases); Young's modulus 18% low and 21% (29 cases); index 1% high and 3% (34 cases); dielectric constant κ 3% low and 37% (76 cases); Tauc gap 13% low and 23% (31 cases, and 1 with no value). Over amorphous materials of all sorts, they were 1% high and 2% for 50 bond lengths, and 1% high and 13% for 53 coordination numbers. No formation energy or thermal conductivity was compared. Those cases had ε∞ from VASP's finite field at one k-point, so the index and κ with our DFT code's ε∞ haven't been compared with measurements.", "properties": {"density": {"bar": "met", "least_change_taken_as_resolved": "12%"}, "Young's modulus": {"bar": "missed, with an error in a change of 21% (23% among films), against a bar of 11% and 64% for predicting no change", "least_change_taken_as_resolved": "26%"}, "refractive index": {"bar": "missed, with an error in a change of 4.1% among films, against a bar of 3.5% and 19% for predicting no change", "least_change_taken_as_resolved": "7%"}, "dielectric constant κ": {"bar": "missed, with an error in a change of 37% (45% among films), against a bar of 15% and 90% for predicting no change", "least_change_taken_as_resolved": "57%"}, "mean bond length": {"bar": "missed, with an error in a change of 2.7% among films, against a bar of 2% and 22% for predicting no change", "least_change_taken_as_resolved": "4%"}, "mean coordination number": {"bar": "missed, with an error in a change of 13% (15% among films), against a bar of 10% and 69% for predicting no change", "least_change_taken_as_resolved": "17%"}}}, "atoms_in_the_cell": {"In": 8, "O": 55, "Si": 3, "W": 3, "Zn": 28}, "density_g_per_cm3": 5.786, "youngs_modulus_gpa": 91.261, "mean_coordination": 4.667, "mean_bond_length_angstrom": 1.999, "formation_energy_ev_per_atom": -1.821, "static_dielectric_constant": 14.588, "refractive_index": 2.047, "bulk_modulus_gpa": 96.651, "shear_modulus_gpa": 33.986, "electronic_dielectric_constant": 3.999, "hse06_gap_between_levels_at_gamma_ev": 3.073, "failures": [], "structure_from_the_learned_potential": {"cubic_cell_side_angstrom": 10.713, "positions_angstrom": {"In": [[1.304, 7.265, 5.556], [5.435, 0.296, 7.28], [5.063, 8.86, 9.996], [4.687, 6.305, 0.817], [2.484, 1.786, 7.128], [2.725, 3.83, 0.268], [10.425, 3.874, 9.051], [9.577, 7.749, 3.551]], "O": [[1.442, 0.327, 8.323], [9.018, 2.294, 8.908], [6.003, 6.985, 2.338], [4.04, 5.913, 6.96], [0.913, 7.398, 3.578], [1.448, 1.206, 4.995], [1.604, 4.13, 2.148], [3.404, 1.779, 0.662], [9.625, 5.889, 2.192], [8.58, 7.224, 8.338], [8.384, 8.221, 5.189], [3.928, 8.248, 0.939], [6.42, 4.388, 4.546], [0.265, 5.723, 9.661], [1.037, 2.715, 10.374], [4.298, 3.458, 9.613], [9.453, 3.793, 0.464], [5.45, 6.705, 9.628], [9.364, 4.906, 7.25], [3.132, 9.862, 2.987], [10.341, 10.09, 3.918], [2.882, 5.773, 10.072], [9.416, 5.818, 4.895], [6.014, 10.137, 3.098], [3.885, 0.685, 5.895], [0.659, 2.813, 7.419], [9.375, 9.987, 8.365], [6.486, 0.959, 9.093], [5.07, 7.878, 4.739], [3.65, 5.304, 4.395], [5.075, 0.076, 0.428], [8.492, 0.482, 0.634], [6.298, 2.187, 6.496], [10.371, 7.711, 6.682], [2.555, 8.754, 6.136], [1.602, 5.257, 6.038], [9.83, 2.964, 4.654], [0.975, 10.218, 0.698], [10.324, 1.499, 2.593], [7.0, 6.354, 6.39], [4.576, 2.332, 3.255], [9.524, 0.709, 6.014], [7.748, 4.054, 2.334], [6.31, 2.555, 0.425], [7.777, 5.848, 0.31], [1.317, 7.201, 0.894], [8.75, 8.824, 2.028], [7.017, 8.947, 10.593], [1.443, 7.962, 9.062], [4.351, 4.482, 1.606], [3.543, 3.396, 6.232], [6.566, 4.419, 8.312], [4.352, 9.138, 8.094], [6.74, 9.712, 6.516], [3.983, 1.154, 8.659]], "Si": [[8.652, 4.948, 1.316], [3.216, 4.949, 5.924], [1.488, 6.671, 10.081]], "W": [[4.934, 1.718, 10.192], [10.463, 1.098, 4.453], [8.762, 6.552, 6.553]], "Zn": [[7.318, 2.591, 8.094], [7.994, 10.323, 9.624], [4.645, 5.138, 8.678], [2.838, 10.18, 4.819], [1.605, 0.836, 10.266], [4.739, 8.592, 2.845], [10.271, 8.279, 8.63], [0.212, 2.89, 1.501], [0.891, 5.929, 2.292], [2.098, 8.926, 1.521], [5.928, 3.45, 2.268], [3.27, 3.853, 3.169], [2.37, 9.362, 8.035], [10.272, 1.027, 7.913], [6.355, 4.348, 6.424], [7.536, 7.575, 1.173], [6.626, 9.125, 4.697], [0.008, 4.038, 6.004], [4.97, 2.246, 5.116], [8.241, 2.266, 0.086], [4.283, 0.598, 2.325], [8.376, 4.219, 4.182], [8.649, 9.723, 6.528], [5.612, 6.104, 4.123], [4.478, 7.876, 6.559], [7.144, 10.215, 1.601], [7.265, 6.063, 9.16], [10.028, 10.374, 1.594]]}}, "structure_relaxed_by_dft": {"cubic_cell_side_angstrom": 10.697, "positions_angstrom": {"In": [[1.319, 7.258, 5.574], [5.454, 0.289, 7.241], [5.06, 8.863, 9.987], [4.71, 6.299, 0.832], [2.49, 1.797, 7.086], [2.698, 3.819, 0.3], [10.408, 3.885, 9.03], [9.624, 7.841, 3.537]], "O": [[1.471, 0.354, 8.312], [9.017, 2.296, 8.894], [6.019, 6.985, 2.349], [4.013, 5.934, 6.96], [0.941, 7.366, 3.586], [1.464, 1.212, 5.011], [1.578, 4.09, 2.181], [3.365, 1.751, 0.616], [9.58, 5.936, 2.197], [8.524, 7.196, 8.294], [8.361, 8.159, 5.148], [3.924, 8.23, 0.945], [6.367, 4.337, 4.535], [0.23, 5.759, 9.612], [1.009, 2.727, 10.37], [4.266, 3.457, 9.626], [9.447, 3.819, 0.478], [5.428, 6.71, 9.615], [9.315, 4.877, 7.261], [3.105, 9.849, 2.975], [10.38, 10.007, 3.991], [2.862, 5.743, 10.046], [9.414, 5.724, 4.91], [6.009, 10.136, 3.098], [3.911, 0.698, 5.864], [0.677, 2.834, 7.413], [9.393, 9.944, 8.377], [6.48, 0.966, 9.07], [5.059, 7.882, 4.734], [3.645, 5.324, 4.387], [5.068, 0.092, 0.429], [8.464, 0.517, 0.615], [6.333, 2.168, 6.461], [10.333, 7.693, 6.656], [2.549, 8.759, 6.145], [1.592, 5.24, 6.029], [9.812, 2.914, 4.632], [1.0, 10.188, 0.657], [10.309, 1.413, 2.597], [6.957, 6.313, 6.332], [4.55, 2.32, 3.224], [9.51, 0.69, 6.032], [7.734, 4.037, 2.338], [6.307, 2.576, 0.406], [7.728, 5.836, 0.32], [1.31, 7.165, 0.905], [8.764, 8.861, 2.003], [7.011, 8.948, 10.586], [1.457, 7.957, 9.053], [4.325, 4.486, 1.611], [3.578, 3.41, 6.226], [6.512, 4.393, 8.313], [4.359, 9.151, 8.088], [6.756, 9.659, 6.522], [4.016, 1.183, 8.595]], "Si": [[8.628, 4.96, 1.332], [3.208, 4.958, 5.915], [1.484, 6.663, 10.064]], "W": [[4.937, 1.732, 10.143], [10.459, 1.059, 4.471], [8.725, 6.524, 6.507]], "Zn": [[7.333, 2.594, 8.062], [7.988, 10.317, 9.598], [4.582, 5.152, 8.686], [2.846, 10.171, 4.812], [1.656, 0.859, 10.256], [4.723, 8.588, 2.842], [10.247, 8.201, 8.627], [0.178, 2.846, 1.526], [0.87, 5.89, 2.315], [2.082, 8.887, 1.537], [5.908, 3.442, 2.251], [3.262, 3.848, 3.189], [2.373, 9.363, 8.044], [10.28, 1.015, 7.922], [6.293, 4.334, 6.426], [7.564, 7.585, 1.178], [6.623, 9.117, 4.68], [10.675, 4.036, 5.986], [5.007, 2.256, 5.073], [8.231, 2.3, 0.073], [4.22, 0.605, 2.273], [8.331, 4.155, 4.198], [8.673, 9.658, 6.536], [5.625, 6.106, 4.133], [4.482, 7.89, 6.561], [7.115, 10.246, 1.589], [7.235, 6.029, 9.147], [10.018, 10.37, 1.492]]}}, "run_times": ["r²SCAN response to a field in our DFT code, 3 runs (97 to 104 atoms): 27 to 41 s each on one H100."]}